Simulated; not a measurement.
{"formula": "Pd5Ge", "space_group": "C2/m", "property": "surface energy and work function", "of": {"face": "(1 1 -2)", "termination": "2 Pd, with PdGe at 0.12 Å beneath it as cut"}, "method": {"name": "r²SCAN on a slab", "program": "dft", "known_error": "In our r²SCAN tests, work functions were 0.2 eV too low on average and up to 0.7 (37 faces of 16 crystals), and five elements' mean surface energies within 21% of measurement; compounds' are untested."}, "notes": ["The surface stress is rough: in our test on one face of a metal, it went from 0.8 to 1.9 N/m with the mesh and the thickness.", "The cut breaks 32.5 Pd–Pd (2.68 to 2.99 Å) and 10.0 Pd–Ge (2.57 to 2.70 Å) bonds per nm², for the two new faces together.", "The slab is bare and stoichiometric. A learned potential (PET-OMat) chose its cut and starting positions, from which r²SCAN relaxed it. A reconstruction may have been missed, and no other thickness was tried."], "caution": "The crystal's structure or ground state is in some doubt; see the notes after the results.", "structure": {"cell": {"a": 9.028, "b": 4.262, "c": 5.405, "beta": 120.54}, "sites": [["Pd", "2a", 0, 0, 0], ["Pd", "4i", 0.309, 0, 0.6758], ["Pd", "4i", 0.3573, 0, 0.2086], ["Ge", "2c", 0, 0, 0.5]], "relaxed_in": "r²SCAN", "starting_structure": "a calculated one from the Alexandria database", "slab": {"atoms": 30, "thickness_A": 11.2, "surface_cell": {"a": 4.99, "b": 8.1, "gamma": 82.0}}}, "values": {"surface_energy_J_per_m2": 1.29, "work_function_eV": 4.96, "tensile_surface_stress_averaged_over_directions_N_per_m": 1.9, "outer_atoms_move_out_from_slab_middle_A": {"Pd": {"least": -0.09, "greatest": 0.06}}}, "ground_state": {"method": "r²SCAN", "program": "dft", "energy_above_hull_meV_per_atom": 38, "magnetic_order": "none"}, "notes_on_the_results": {"notes": ["The remaining notes are on the crystal's structure and ground state.", "The crystal lies 38 meV per atom above another structure of this formula, one from the Materials Project in space group C2/m too but with its atoms arranged differently."]}, "run_times": {"this_property": ["The learned potential PET-OMat, first guess at the structure, which DFT may not use (6 atoms): 8 s on 4 vCPUs (AMD EPYC).", "The learned potential PET-OMat, screening and relaxations of candidate slabs, 3 runs (at most 112 atoms): from 33 s (1 face) to 2.9 min (14 faces) on 16 vCPUs, summing to 4.0 min.", "r²SCAN relaxation in a fixed cell, 5 runs (cell with vacuum): from 23 s (18 atoms, 81 k-points, 4 steps) to 2.1 min (36 atoms, 40 k-points, 5 steps) on 16 vCPUs, summing to 6.4 min.", "r²SCAN single point, 9 runs: from 15 s (6 atoms, 2,366 k-points) to 2.3 min (30 atoms, 77 k-points, cell with vacuum) on 16 vCPUs, summing to 8.3 min.", "Together these used 5.0 vCPU-hours.", "These runs were for 5 cuts of its faces together."]}}